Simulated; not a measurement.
{"formula": "ScZr2Co9", "space_group": "R-3m", "property": "Bader charges", "method": {"name": "r²SCAN, with Bader's analysis of the density", "program": "our DFT code", "known_error": "In our tests on over 100 crystals, our DFT code's and VASP's mean charges of an element differed by 0.01 e in the median, and by about 0.3 e at most, in perchlorates, where our DFT code's match a calculation with all the electrons."}, "notes": ["Sites are numbered by element in the order of the structure's list, and are given only where an element's atoms differ by 0.05 e or more.", "A Bader charge is not an oxidation state: in a salt it's usually smaller, and in an alloy it also counts how the atoms share the space.", "Our own script averages the atoms' charges, and gives any maximum of the density on a bond between two like atoms of a non-metal or metalloid to those atoms.", "Electrons between the atoms, as in an electride, count as an atom's unless the density has a maximum there.", "The remaining notes are on the crystal's structure and ground state.", "r²SCAN puts the magnetic metals Cr, Fe and Co too low in energy beside many of their compounds, so one that has been made can seem unstable, most of all where that element is among its competing phases.", "r²SCAN can give a metal moments that are too large, or that the real one lacks, and can choose the wrong order."], "values": {"mean_charges_e": {"Sc": 1.6, "Zr": 1.45, "Co": -0.5}, "charges_of_unlike_sites_e": {"Co1": -0.62, "Co2": -0.35, "Co3": -0.53}, "mean_basin_volumes_Å3": {"Sc": 10.8, "Zr": 13.7, "Co": 13.6}}, "structure": {"cell": {"a": 4.839, "c": 23.715}, "sites": [["Sc", "3a", 0, 0, 0], ["Zr", "6c", 0, 0, 0.1399], ["Co", "3b", 0, 0, 0.5], ["Co", "6c", 0, 0, 0.3314], ["Co", "18h", 0.1679, 0.8321, 0.2502]], "relaxed_in": "r²SCAN", "starting_structure": "a calculated one from the Alexandria database"}, "ground_state": {"method": "r²SCAN", "program": "our DFT code", "energy_above_hull_meV_per_atom": 54, "magnetic_order": "ferromagnetic"}, "run_times": {"this_property": ["Our DFT code, r²SCAN single point with Bader charges (12 atoms, 500 k-points, spin-polarised): 44 s on 16 vCPUs (AMD EPYC)."]}}